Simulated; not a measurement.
{"formula": "Cs2Ni(NO3)4", "space_group": "P-1", "property": "electric field gradients and quadrupole couplings", "method": {"name": "r²SCAN+U (U = 2.4 eV on Ni)", "program": "our DFT code", "known_error": "In our tests on 74 crystals, none a known magnet or with a U, 83 quadrupole couplings lay typically 10% from the measured ones, but small ones can be far off, and in four salts with nearly degenerate d orbitals Fe's Mössbauer splittings were mostly 1.6 to 3 times too large."}, "notes": ["The gradients are for atoms at rest. Vzz is the tensor's principal value of largest size. A coupling is the size of eQVzz/h, for the isotope's tabulated quadrupole moment Q (Stone, IAEA, INDC(NDS)-0833, 2021). A site's number counts its element's sites in the structure's order.", "The gradient at Ni is less sure than the known error says. In our repeats of gradients over 0.3 × 10²¹ V/m² that passed our other checks, our DFT code's and VASP's sizes differed by over a quarter at 17 of 48 sites of Ni and 12 of 44 of Ir, against 4% of all others.", "The gradients are those of the magnetic state, whose order, uneven filling of the orbitals or slight distortion can give a site a gradient or an asymmetry that the structure's symmetry forbids. Where it makes a site's atoms differ, the largest is given. An NQR line leaves out the hyperfine field of that order, which would split it.", "The remaining notes are on the crystal's structure and ground state.", "In our tests on oxides of divalent Mn or Ni, the gap in r²SCAN with a U was mostly too narrow, by up to 1.8 eV.", "r²SCAN+U can choose the wrong magnetic order, or give one to a crystal that really has none."], "caution": "Some of these results are doubtful; see the notes after them.", "values": {"sites": {"Cs1": {"Vzz_1e21_V_per_m2": 4.41, "asymmetry": 0.11, "isotope": "133Cs", "quadrupole_coupling_size_MHz": 0.365, "highest_NQR_line_MHz": 0.078}, "Cs2": {"Vzz_1e21_V_per_m2": -4.45, "asymmetry": 0.63, "isotope": "133Cs", "quadrupole_coupling_size_MHz": 0.369, "highest_NQR_line_MHz": 0.076}, "Ni": {"Vzz_1e21_V_per_m2": -1.06, "asymmetry": 0.94, "isotope": "61Ni", "quadrupole_coupling_size_MHz": 4.15, "highest_NQR_line_MHz": 2.36}, "N1": {"Vzz_1e21_V_per_m2": 0.75, "asymmetry": 0.12, "Vzz_axis": "towards a neighbouring O", "isotope": "14N", "quadrupole_coupling_size_MHz": 0.372, "highest_NQR_line_MHz": 0.289}, "N2": {"Vzz_1e21_V_per_m2": 0.71, "asymmetry": 0.76, "Vzz_axis": "at 83° to its shortest bond (to O)", "isotope": "14N", "quadrupole_coupling_size_MHz": 0.349, "highest_NQR_line_MHz": 0.328}, "N3": {"Vzz_1e21_V_per_m2": 0.75, "asymmetry": 0.59, "Vzz_axis": "at 80° to its shortest bond (to O)", "isotope": "14N", "quadrupole_coupling_size_MHz": 0.37, "highest_NQR_line_MHz": 0.332}, "N4": {"Vzz_1e21_V_per_m2": 0.88, "asymmetry": 0.14, "Vzz_axis": "towards a neighbouring O", "isotope": "14N", "quadrupole_coupling_size_MHz": 0.435, "highest_NQR_line_MHz": 0.342}, "O1": {"Vzz_1e21_V_per_m2": 21.2, "asymmetry": 0.92, "isotope": "17O", "quadrupole_coupling_size_MHz": 13.1, "highest_NQR_line_MHz": 3.51}, "O2": {"Vzz_1e21_V_per_m2": -20.5, "asymmetry": 0.96, "isotope": "17O", "quadrupole_coupling_size_MHz": 12.7, "highest_NQR_line_MHz": 3.37}, "O3": {"Vzz_1e21_V_per_m2": 22.2, "asymmetry": 0.42, "isotope": "17O", "quadrupole_coupling_size_MHz": 13.7, "highest_NQR_line_MHz": 3.99}, "O4": {"Vzz_1e21_V_per_m2": 21.1, "asymmetry": 0.95, "isotope": "17O", "quadrupole_coupling_size_MHz": 13.1, "highest_NQR_line_MHz": 3.49}, "O5": {"Vzz_1e21_V_per_m2": 20.8, "asymmetry": 0.99, "isotope": "17O", "quadrupole_coupling_size_MHz": 12.9, "highest_NQR_line_MHz": 3.42}, "O6": {"Vzz_1e21_V_per_m2": 21.1, "asymmetry": 0.53, "isotope": "17O", "quadrupole_coupling_size_MHz": 13.1, "highest_NQR_line_MHz": 3.74}, "O7": {"Vzz_1e21_V_per_m2": -20.6, "asymmetry": 0.96, "isotope": "17O", "quadrupole_coupling_size_MHz": 12.7, "highest_NQR_line_MHz": 3.4}, "O8": {"Vzz_1e21_V_per_m2": 20.9, "asymmetry": 0.97, "isotope": "17O", "quadrupole_coupling_size_MHz": 12.9, "highest_NQR_line_MHz": 3.44}, "O9": {"Vzz_1e21_V_per_m2": 21.1, "asymmetry": 0.54, "isotope": "17O", "quadrupole_coupling_size_MHz": 13.1, "highest_NQR_line_MHz": 3.73}, "O10": {"Vzz_1e21_V_per_m2": 21.7, "asymmetry": 0.42, "isotope": "17O", "quadrupole_coupling_size_MHz": 13.4, "highest_NQR_line_MHz": 3.9}, "O11": {"Vzz_1e21_V_per_m2": 21.7, "asymmetry": 0.43, "isotope": "17O", "quadrupole_coupling_size_MHz": 13.4, "highest_NQR_line_MHz": 3.89}, "O12": {"Vzz_1e21_V_per_m2": 22.4, "asymmetry": 0.41, "isotope": "17O", "quadrupole_coupling_size_MHz": 13.9, "highest_NQR_line_MHz": 4.03}}}, "structure": {"cell": {"a": 6.262, "b": 7.762, "c": 13.317, "alpha": 88.46, "beta": 78.64, "gamma": 72.3}, "sites": [["Cs", "2i", 0.159, 0.2208, 0.0966], ["Cs", "2i", 0.3502, 0.2973, 0.4208], ["Ni", "2i", 0.4392, 0.7645, 0.2356], ["N", "2i", 0.0053, 0.8731, 0.3766], ["N", "2i", 0.242, 0.4661, 0.7052], ["N", "2i", 0.3068, 0.6525, 0.0935], ["N", "2i", 0.3157, 0.9609, 0.8102], ["O", "2i", 0.0708, 0.7129, 0.4007], ["O", "2i", 0.0946, 0.5854, 0.6749], ["O", "2i", 0.129, 0.9302, 0.3024], ["O", "2i", 0.1755, 0.0188, 0.5785], ["O", "2i", 0.1809, 0.0669, 0.878], ["O", "2i", 0.2295, 0.4242, 0.7982], ["O", "2i", 0.2452, 0.5998, 0.0221], ["O", "2i", 0.3088, 0.8061, 0.7962], ["O", "2i", 0.3052, 0.5753, 0.1784], ["O", "2i", 0.3803, 0.7904, 0.0871], ["O", "2i", 0.4256, 0.3752, 0.6442], ["O", "2i", 0.476, 0.0086, 0.7505]], "relaxed_in": "r²SCAN+U (U = 2.4 eV on Ni)", "starting_structure": "a calculated one from the Materials Project"}, "ground_state": {"method": "r²SCAN+U", "program": "our DFT code", "energy_above_hull_meV_per_atom": 0, "magnetic_order": "ferromagnetic", "kind_of_order_is_decided_in_this_method": false}, "notes_on_the_results": {"notes": ["By Löwdin's projections, N1's p orbital along the axis of Vzz holds 0.98 electrons, and the two across it 1.07 each on average; N3's p orbital along the axis of Vzz holds 0.98 electrons, and the two across it 1.07 each on average; N4's p orbital along the axis of Vzz holds 0.98 electrons, and the two across it 1.07 each on average. These counts move charge from anions to cations, so they compare only between sites with like neighbours, and to about 0.03 electron. In our tests an imbalance of under 0.2 electron followed the gradient poorly.", "Where the asymmetry is near 1, Vzz's sign and axis say little.", "The remaining notes are on the crystal's structure and ground state.", "The magnetic order is undecided, since the lowest states are too close to rank with confidence."]}, "run_times": {"this_property": ["Our DFT code, r²SCAN+U single point with electric field gradients (38 atoms, 80 k-points, spin-polarised): 98 s on 16 vCPUs (AMD EPYC).", "Our DFT code, r²SCAN+U single point (38 atoms, 80 k-points, spin-polarised): 2.0 min on 16 vCPUs (AMD EPYC).", "Together these used 58 vCPU-minutes."]}}